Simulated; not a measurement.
{"formula": "TiFeNiIr", "space_group": "Pmmm", "property": "electric field gradients and quadrupole couplings", "method": {"name": "r²SCAN", "program": "our DFT code", "known_error": "These runs use our DFT code's usual PAW data, as the ground state did."}, "notes": ["The gradients are for atoms at rest. Vzz is the tensor's principal value of largest size. A coupling is the size of eQVzz/h, for the isotope's tabulated quadrupole moment Q (Stone, IAEA, INDC(NDS)-0833, 2021).", "Spin–orbit coupling is left out, which can move the gradients at and beside Ir. In our tests it moved some heavy elements' by next to nothing, and Bi's in Bi₂Se₃ by over half.", "The gradients are those of the magnetic state, whose order, uneven filling of the orbitals or slight distortion can give a site a gradient or an asymmetry that the structure's symmetry forbids. Where it makes a site's atoms differ, the largest is given. An NQR line leaves out the hyperfine field of that order, which would split it.", "The remaining notes are on the crystal's structure and ground state.", "r²SCAN puts the magnetic metals Cr, Fe and Co too low in energy beside many of their compounds, so one that has been made can seem unstable, most of all where that element is among its competing phases.", "r²SCAN can give a metal moments that are too large, or that the real one lacks, and can choose the wrong order."], "caution": "Some of these results are doubtful; see the notes after them.", "values": {"sites": {"Ti": {"Vzz_1e21_V_per_m2": 1.65, "asymmetry": 0.5, "isotope": "49Ti", "quadrupole_coupling_size_MHz": 9.86, "highest_NQR_line_MHz": 2.06}, "Fe": {"Vzz_1e21_V_per_m2": 5.66, "asymmetry": 0.89}, "Ni": {"Vzz_1e21_V_per_m2": 1.98, "asymmetry": 0.05, "isotope": "61Ni", "quadrupole_coupling_size_MHz": 7.76, "highest_NQR_line_MHz": 3.88}, "Ir": {"Vzz_1e21_V_per_m2": -13.3, "asymmetry": 0.13, "Vzz_axis": "along c", "isotope": "191Ir", "quadrupole_coupling_size_MHz": 263, "highest_NQR_line_MHz": 132}}}, "structure": {"cell": {"a": 3.624, "b": 3.73, "c": 3.829}, "sites": [["Ti", "1a", 0, 0, 0], ["Fe", "1g", 0, 0.5, 0.5], ["Ni", "1d", 0.5, 0, 0.5], ["Ir", "1f", 0.5, 0.5, 0]], "relaxed_in": "r²SCAN", "starting_structure": "a calculated one from the Alexandria database"}, "ground_state": {"method": "r²SCAN", "program": "our DFT code", "energy_above_hull_meV_per_atom": 55, "magnetic_order": "ferromagnetic"}, "notes_on_the_results": {"notes": ["By Löwdin's projections in our DFT code, Ir's d orbitals hold 8.11 electrons, and dxy + dx²−y² − (dxz + dyz)/2 − dz² is 0.00, with z along the axis of Vzz. These counts move charge from anions to cations, so they compare only between sites with like neighbours, and to about 0.03 electron. A positive imbalance makes Vzz more positive, but uneven p orbitals, which aren't counted, often outweigh it.", "The gradient at Ir is less sure than the known error says.", "The gradient at Ni is less sure than the known error says. In our repeats of gradients over 0.3 × 10²¹ V/m² that passed our other checks, our DFT code's and VASP's sizes differed by over a quarter at 17 of 48 sites of Ni, against 4% of the sites of most other elements.", "At Ti, Fe and Ni, a coarser mesh of k-points may change the gradient by up to a quarter, or by 0.04 × 10²¹ V/m² where it is small.", "Where the asymmetry is near 1, Vzz's sign and axis say little."]}, "run_times": {"this_property": ["Our DFT code, r²SCAN single point with electric field gradients (4 atoms, 19,404 k-points, spin-polarised): 1.8 min on 16 vCPUs (Intel Xeon).", "Our DFT code, r²SCAN single point with electric field gradients on a coarser k-mesh as a check (4 atoms, 7,200 k-points, spin-polarised): 98 s on 16 vCPUs (Intel Xeon).", "Our DFT code, r²SCAN single point (4 atoms, 4,056 k-points, spin-polarised): 61 s on 16 vCPUs (AMD EPYC).", "Together these used 71 vCPU-minutes."]}}